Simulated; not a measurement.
{"material": "amorphous SiO₂/largely crystalline HfO₂ with an oxide layer of 75% Sc and 25% Ag", "family": "dipole layers between amorphous silica and largely crystalline hafnia", "design": {"dopant": "Sc", "codopant": "Ag", "share": 25}, "added_cations_1e14_per_cm2": {"Ag": 1.81, "Sc": 5.44}, "method": "Learned potentials made this structure. NEP89 quenched the two films, and PET-MAD relaxed them, and then, with every mass set to 25 u, melted the middle of the stack at 5000 K, held it at 3200 K for 4.5 ps, cooled it to 1400 K in 9 ps and then to 100 K, and relaxed it. r²SCAN at 500 eV (PAW, Γ point, dipole correction) then relaxed it for up to 12 steps, towards 0.12 eV/Å. Atoms tagged 0 stayed where the potentials put them, and those tagged 2 moved as one body. The undoped stacks' and crystalline oxides' values were calculated beforehand in the DFT code, with the same PAW files. A threshold shift is the vacuum step of a blank, which is the same stack with a layer of HfO₂, less this stack's.", "check_against_measurements": "This method missed its check: for six elements, differences between mean shifts were 0.32 V off, where 0.25 was allowed and predicting no change gives 0.44. That supports a large change's direction, and not its size. The other quantities are unchecked. No measured shift was compared for Ag. Measured with Sc alone, in other stacks: −0.05 V for a whole film of its oxide, with fixed charge taken out (Adachi et al., ECS Transactions 11(4), 157, 2007).", "limits": "There is no silicon channel, gate metal or fixed charge, and the layer was put at the interface by hand. The potentials have no explicit long-range electrostatics. PET-MAD's energies favour large dipoles more than r²SCAN's do, so it probably exaggerates differences between layers. The slab's free faces can set its gap. The melt's height is fixed by an assumed volume for each oxide, which the added thickness mostly repeats.", "note": "This is one small glass. Its step scatters from glass to glass by 0.6 to 1.2 V, depending on the layer, so only the mean of many is a prediction. A state's shares are as the DFT code divides it among the atoms, and another division would give other shares.", "zero_of_the_shifts": "The blank only adds HfO₂ to HfO₂, which should shift nothing, yet its vacuum step lies 0.26 ± 0.05 V from that of the stack with no layer, for an unknown cause. So the zero of these shifts is unsure by about that much, and those from the blank were mostly more negative than the measured ones.", "threshold_shift_of_all_cells_V": {"mean": -0.388, "standard_error": 0.074, "cells": 125, "mean_from_the_stack_with_no_layer": -0.122}, "r2SCAN": {"vacuum_step_hafnia_less_silica_eV": -1.405, "slab_gap_eV": 3.679, "highest_filled_state_shares": {"O": 0.38, "Si": 0.02, "Hf": 0.0, "Sc": 0.01, "Ag": 0.59}, "lowest_empty_state_shares": {"O": 0.46, "Si": 0.02, "Hf": 0.21, "Sc": 0.18, "Ag": 0.13}, "threshold_shift_V": 0.657, "largest_force_left_eV_per_angstrom": 0.106, "dopants": {"Ag": {"effective_coordination_number": 2.57, "oxygen_bond_angstrom": 2.232, "share_of_its_oxygens_on_Si": 0.75, "share_of_its_oxygens_on_Hf": 0.25}, "Sc": {"effective_coordination_number": 5.0, "oxygen_bond_angstrom": 2.074, "share_of_its_oxygens_on_Si": 0.39, "share_of_its_oxygens_on_Hf": 0.7}}, "Si_O_Si_bridges": 42, "oxygens_on_one_Si": 12, "O_O_bonds": 0}, "structure_from_the_learned_potentials": {"cell_angstrom": [10.5, 10.5, 29.0], "elements": "O Si Si O Si Si O O O O O O O O Si Si O Si O O Si O Si O O O O O O O O O Si Si Si Si O Si O O O O O O O O O Si Si Si O O Si O Si Si Si O O Si O Si O O O O O O O O Si O O O O Hf O Hf Hf O O Hf O O Hf O O O O O O O O O Hf O O O O Hf Hf O Hf Hf Hf O O Hf O Hf O O Hf Hf Hf O Hf O Hf Hf O Hf O O O O O O O O O O O O Hf O O Hf O O Hf Hf O O O O O O O Sc O O Ag Sc Ag Sc Sc Sc O O O Sc", "tags": "001111010100100111101010100001111000001110011111100001000101111000001001212112212111211222221112121212211222212222211212111111122121111222211212111111111111111111", "positions_angstrom": [[3.792, 8.636, 7.877], [7.759, 6.128, 6.144], [9.748, 1.328, 9.746], [5.829, 6.827, 12.168], [0.098, 8.748, 9.218], [2.364, 9.269, 11.226], [2.529, 9.743, 5.948], [3.888, 5.01, 10.038], [0.84, 8.974, 7.751], [9.658, 7.387, 9.223], [9.82, 1.981, 8.279], [0.315, 0.647, 6.259], [1.303, 8.476, 10.276], [5.934, 2.507, 5.853], [5.158, 8.145, 8.618], [5.851, 0.572, 12.165], [1.537, 4.109, 11.422], [3.182, 1.145, 9.305], [4.554, 1.337, 12.751], [5.305, 6.587, 8.236], [9.491, 7.111, 16.864], [7.894, 6.068, 7.755], [6.992, 5.835, 12.752], [7.062, 10.428, 5.807], [6.336, 3.139, 9.821], [6.581, 5.103, 5.695], [7.075, 1.338, 8.005], [5.059, 8.904, 5.57], [7.426, 7.683, 5.735], [5.348, 8.4, 10.159], [3.511, 8.285, 11.899], [6.114, 0.65, 10.554], [7.745, 3.624, 10.482], [0.003, 4.905, 6.282], [1.467, 10.311, 7.032], [2.9, 5.617, 6.077], [6.392, 8.9, 7.875], [5.436, 4.038, 6.161], [3.905, 3.812, 12.398], [8.396, 6.521, 12.929], [8.514, 2.174, 10.461], [0.161, 3.307, 6.129], [8.515, 2.015, 5.956], [7.132, 4.357, 11.861], [8.297, 7.813, 16.026], [0.458, 1.79, 10.701], [3.042, 2.53, 10.118], [0.645, 2.831, 11.953], [6.067, 1.615, 9.247], [7.073, 1.446, 6.387], [10.377, 5.223, 7.881], [4.625, 1.343, 8.585], [3.629, 8.592, 6.241], [8.661, 4.815, 9.865], [6.535, 8.962, 6.236], [9.963, 1.967, 6.659], [4.356, 5.309, 8.5], [1.541, 9.891, 12.418], [9.2, 5.596, 5.561], [3.117, 3.9, 10.981], [3.139, 10.389, 10.327], [5.126, 8.216, 11.738], [9.784, 10.17, 9.61], [1.372, 5.433, 5.609], [4.016, 4.548, 5.49], [2.956, 5.472, 7.702], [5.168, 4.098, 7.776], [2.117, 0.875, 8.106], [9.775, 3.23, 12.73], [3.246, 7.139, 5.669], [9.157, 5.873, 8.734], [6.989, 1.553, 12.85], [4.404, 7.437, 23.51], [10.256, 8.349, 17.782], [0.907, 10.251, 23.466], [5.951, 9.886, 19.344], [0.874, 6.233, 19.329], [0.906, 3.632, 21.976], [4.407, 8.883, 21.988], [1.888, 3.612, 15.161], [6.158, 5.046, 21.494], [2.565, 4.885, 19.392], [7.775, 3.236, 15.269], [2.797, 9.594, 17.833], [4.406, 3.631, 21.978], [4.923, 2.988, 14.947], [2.002, 4.374, 17.536], [6.158, 10.296, 21.504], [0.906, 4.997, 23.451], [7.904, 10.251, 23.465], [7.908, 4.998, 23.451], [2.656, 5.045, 21.495], [8.013, 3.932, 19.849], [3.437, 6.641, 18.854], [1.756, 7.82, 18.5], [7.904, 2.193, 23.506], [1.26, 9.039, 14.964], [7.904, 7.438, 23.509], [2.478, 0.854, 15.302], [6.155, 6.293, 23.081], [5.962, 4.347, 15.923], [4.404, 2.191, 23.509], [0.906, 8.885, 21.991], [1.06, 2.622, 16.806], [8.286, 2.036, 16.92], [2.657, 2.516, 21.693], [9.656, 7.77, 21.699], [7.906, 8.884, 21.989], [9.655, 10.297, 21.509], [6.191, 4.34, 19.151], [6.155, 7.77, 21.698], [2.655, 10.298, 21.506], [9.655, 6.292, 23.081], [9.654, 1.05, 23.09], [2.656, 6.293, 23.081], [8.945, 6.106, 18.032], [9.798, 4.762, 19.22], [0.906, 2.193, 23.505], [9.602, 9.74, 19.268], [6.155, 1.046, 23.087], [1.83, 1.554, 18.295], [0.767, 0.176, 14.021], [4.787, 0.964, 19.046], [4.297, 9.076, 19.939], [9.859, 3.389, 17.651], [4.232, 5.509, 15.944], [8.95, 0.808, 18.436], [9.655, 2.518, 21.695], [4.41, 10.249, 23.462], [6.027, 5.644, 17.72], [4.407, 4.997, 23.451], [2.541, 7.439, 16.628], [0.941, 3.737, 19.924], [10.111, 1.671, 15.622], [2.956, 9.398, 15.848], [9.657, 5.045, 21.493], [6.154, 2.518, 21.694], [7.905, 3.632, 21.976], [2.656, 7.771, 21.698], [4.345, 3.88, 19.785], [2.946, 0.351, 19.388], [2.656, 1.048, 23.088], [7.865, 9.071, 19.866], [0.906, 7.437, 23.51], [0.12, 6.279, 16.002], [6.572, 3.101, 17.605], [9.367, 0.112, 13.49], [6.022, 8.716, 17.757], [6.324, 5.111, 14.051], [5.702, 3.196, 13.092], [4.777, 8.638, 15.523], [1.485, 1.949, 13.031], [8.86, 8.562, 13.26], [8.689, 1.94, 13.906], [9.707, 5.078, 14.285], [2.142, 5.489, 15.893], [4.624, 7.095, 17.171], [6.785, 9.134, 15.962], [5.865, 9.467, 12.517], [1.069, 9.294, 19.831], [7.408, 0.483, 16.057], [3.135, 2.379, 14.096]]}, "structure_after_r2SCAN": {"cell_angstrom": [10.5, 10.5, 29.0], "elements": "O Si Si O Si Si O O O O O O O O Si Si O Si O O Si O Si O O O O O O O O O Si Si Si Si O Si O O O O O O O O O Si Si Si O O Si O Si Si Si O O Si O Si O O O O O O O O Si O O O O Hf O Hf Hf O O Hf O O Hf O O O O O O O O O Hf O O O O Hf Hf O Hf Hf Hf O O Hf O Hf O O Hf Hf Hf O Hf O Hf Hf O Hf O O O O O O O O O O O O Hf O O Hf O O Hf Hf O O O O O O O Sc O O Ag Sc Ag Sc Sc Sc O O O Sc", "tags": "001111010100100111101010100001111000001110011111100001000101111000001001212112212111211222221112121212211222212222211212111111122121111222211212111111111111111111", "positions_angstrom": [[3.792, 8.636, 7.877], [7.759, 6.128, 6.144], [9.795, 1.312, 9.743], [5.904, 6.756, 12.184], [0.126, 8.731, 9.223], [2.418, 9.21, 11.215], [2.529, 9.743, 5.948], [3.905, 5.002, 10.037], [0.84, 8.974, 7.751], [9.665, 7.382, 9.231], [9.82, 1.981, 8.279], [0.315, 0.647, 6.259], [1.336, 8.436, 10.267], [5.934, 2.507, 5.853], [5.158, 8.145, 8.618], [5.957, 0.487, 12.106], [1.618, 4.077, 11.466], [3.189, 1.119, 9.307], [4.656, 1.261, 12.656], [5.305, 6.587, 8.236], [9.798, 6.953, 16.809], [7.894, 6.068, 7.755], [7.106, 5.783, 12.732], [7.062, 10.428, 5.807], [6.354, 3.091, 9.849], [6.581, 5.103, 5.695], [7.075, 1.338, 8.005], [5.059, 8.904, 5.57], [7.426, 7.683, 5.735], [5.414, 8.349, 10.155], [3.577, 8.209, 11.862], [6.195, 0.566, 10.496], [7.788, 3.586, 10.453], [0.003, 4.905, 6.282], [1.467, 10.311, 7.032], [2.9, 5.617, 6.077], [6.392, 8.9, 7.875], [5.436, 4.038, 6.161], [4.025, 3.752, 12.358], [8.515, 6.471, 12.843], [8.562, 2.148, 10.465], [0.161, 3.307, 6.129], [8.515, 2.015, 5.956], [7.211, 4.325, 11.829], [8.618, 7.669, 15.964], [0.524, 1.773, 10.67], [3.068, 2.5, 10.125], [0.748, 2.765, 11.956], [6.073, 1.583, 9.242], [7.073, 1.446, 6.387], [10.377, 5.223, 7.881], [4.625, 1.343, 8.585], [3.629, 8.592, 6.241], [8.673, 4.786, 9.832], [6.535, 8.962, 6.236], [9.963, 1.967, 6.659], [4.356, 5.309, 8.5], [1.638, 9.807, 12.44], [9.2, 5.596, 5.561], [3.18, 3.868, 10.98], [3.169, 10.347, 10.309], [5.197, 8.14, 11.728], [9.826, 10.157, 9.618], [1.372, 5.433, 5.609], [4.016, 4.548, 5.49], [2.956, 5.472, 7.702], [5.168, 4.098, 7.776], [2.117, 0.875, 8.106], [9.874, 3.166, 12.716], [3.246, 7.139, 5.669], [9.157, 5.873, 8.734], [7.092, 1.456, 12.8], [4.841, 7.247, 23.393], [10.59, 8.17, 17.719], [1.343, 10.061, 23.348], [6.369, 9.719, 19.216], [1.272, 6.042, 19.222], [1.343, 3.441, 21.858], [4.843, 8.693, 21.871], [2.11, 3.484, 15.067], [6.595, 4.856, 21.376], [2.975, 4.713, 19.27], [8.007, 3.096, 15.225], [3.197, 9.405, 17.711], [4.842, 3.44, 21.86], [5.123, 2.858, 14.861], [2.37, 4.151, 17.447], [6.595, 10.106, 21.386], [1.342, 4.807, 23.333], [8.34, 10.06, 23.347], [8.345, 4.808, 23.333], [3.093, 4.855, 21.377], [8.423, 3.747, 19.748], [3.798, 6.488, 18.717], [2.102, 7.643, 18.374], [8.34, 2.003, 23.389], [1.428, 8.966, 14.998], [8.34, 7.248, 23.391], [2.677, 0.764, 15.29], [6.592, 6.103, 22.963], [6.217, 4.157, 15.876], [4.84, 2.001, 23.391], [1.343, 8.695, 21.873], [1.411, 2.414, 16.715], [8.596, 1.904, 16.87], [3.093, 2.326, 21.576], [10.093, 7.58, 21.581], [8.342, 8.694, 21.872], [10.091, 10.107, 21.391], [6.612, 4.271, 19.071], [6.592, 7.58, 21.58], [3.092, 10.107, 21.388], [10.092, 6.102, 22.963], [10.091, 0.859, 22.972], [3.092, 6.102, 22.963], [9.274, 5.926, 17.978], [10.204, 4.576, 19.117], [1.342, 2.003, 23.388], [9.996, 9.604, 19.18], [6.592, 0.856, 22.97], [2.158, 1.32, 18.212], [0.886, 0.089, 14.07], [5.168, 0.767, 18.916], [4.734, 8.889, 19.821], [10.22, 3.186, 17.573], [4.498, 5.355, 15.881], [9.225, 0.635, 18.37], [10.091, 2.328, 21.577], [4.846, 10.059, 23.345], [6.361, 5.513, 17.593], [4.843, 4.806, 23.333], [2.846, 7.302, 16.491], [1.364, 3.554, 19.818], [10.365, 1.505, 15.542], [3.218, 9.258, 15.731], [10.093, 4.855, 21.375], [6.59, 2.327, 21.577], [8.341, 3.442, 21.858], [3.093, 7.581, 21.581], [4.777, 3.745, 19.673], [3.34, 0.145, 19.274], [3.092, 0.858, 22.971], [8.287, 8.877, 19.754], [1.342, 7.247, 23.392], [0.418, 6.113, 15.944], [6.901, 2.962, 17.569], [9.508, -0.001, 13.429], [6.386, 8.559, 17.632], [6.532, 5.021, 14.045], [5.824, 3.134, 13.004], [5.07, 8.524, 15.411], [1.594, 1.855, 13.0], [9.0, 8.488, 13.126], [8.814, 1.812, 13.836], [9.927, 5.044, 14.19], [2.439, 5.32, 15.807], [4.952, 6.971, 17.043], [7.112, 9.004, 15.84], [5.944, 9.395, 12.484], [1.49, 9.117, 19.717], [7.712, 0.361, 15.982], [3.307, 2.243, 14.008]]}, "run_times": ["melt and quench of 2 cells with the learned potential PET-MAD, 64 runs (162 atoms): 1,986 to 4,595 s each on 4 vCPUs (AMD EPYC, Intel Xeon).", "r²SCAN relaxation, 125 runs (162 atoms): 136 to 668 s each on 16 vCPUs (AMD EPYC, Intel Xeon).", "HSE06 single point, 4 runs (162 atoms): 524 to 683 s each on 16 vCPUs (AMD EPYC)."]}